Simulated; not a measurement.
{"formula": "Pd7Pt2In3", "space_group": "Fmmm", "property": "Bader charges", "method": {"name": "r²SCAN, with Bader's analysis of the density", "program": "our DFT code", "known_error": "In our tests on over 100 crystals, our DFT code's and VASP's mean charges of an element differed by 0.01 e in the median, and by about 0.3 e at most, in perchlorates, where our DFT code's match a calculation with all the electrons."}, "notes": ["A Bader charge is not an oxidation state: in a salt it's usually smaller, and in an alloy it also counts how the atoms share the space.", "Our own script averages the atoms' charges, and gives any maximum of the density on a bond between two like atoms of a non-metal or metalloid to those atoms.", "Electrons between the atoms, as in an electride, count as an atom's unless the density has a maximum there.", "The values leave out spin–orbit coupling."], "structure": {"cell": {"a": 5.819, "b": 7.595, "c": 17.448}, "sites": [["Pd", "4a", 0, 0, 0], ["Pd", "8f", 0.25, 0.25, 0.25], ["Pd", "16j", 0.25, 0.25, 0.0837], ["Pt", "8i", 0, 0, 0.3339], ["In", "4b", 0, 0, 0.5], ["In", "8i", 0, 0, 0.1667]], "relaxed_in": "r²SCAN", "starting_structure": "a calculated one from the Alexandria database"}, "values": {"mean_charges_e": {"Pd": -0.23, "Pt": -0.52, "In": 0.89}, "mean_basin_volumes_Å3": {"Pd": 16.1, "Pt": 18.5, "In": 14.4}}, "ground_state": {"method": "r²SCAN", "program": "our DFT code", "energy_above_hull_meV_per_atom": 16, "magnetic_order": "none"}, "run_times": {"this_property": ["Our DFT code, r²SCAN single point with Bader charges (12 atoms, 495 k-points): 19 s on 16 vCPUs (AMD EPYC)."]}}